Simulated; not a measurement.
{"formula": "Bi2O2(SeO4)", "space_group": "Ccce", "property": "point defect", "of": {"defect": "Pb on Bi's site"}, "method": {"name": "HSE06 supercell at one k-point, with the atoms held where r²SCAN left them after a search in PBEsol, and corrected for its size", "program": "VASP 6.6.1, with our DFT code for the band gap and the permittivities, and pydefect 0.10.1 for the correction"}, "notes": ["Charges from +1 to −1 were calculated, in a supercell of 72 atoms whose images lie 10.0 Å apart. There, at one mean-value k-point, away from Γ, VASP relaxed nine defect structures with PBEsol, and then, with r²SCAN, the best at each charge that the defect held. A relaxation stops, often at its first step in the second functional, once it is predicted to gain under 4 meV more in the first or 8 meV in the second, and that gain is counted. One that runs out of steps may have up to 50 meV left. The size correction (after Kumagai and Oba) uses a static permittivity of 23 to 63 by axis.", "Spin–orbit coupling is left out, and could move a level in the 6p shell of Pb by half an eV or more, though hardly one in its 6s shell.", "Only the nearest neighbours are listed, so longer bonds may be left out.", "In such a compound of Bi, HSE06's gap may be too wide as well as too narrow, and the levels' depths err with it.", "The remaining notes are on the crystal's structure and ground state.", "With spin–orbit coupling a gap in r²SCAN is usually too narrow, so it needn't be nearer the real one than the gap without."], "caution": "Some of these results are doubtful; see the notes after them.", "values": {"host_band_gap_eV": 3.53, "stable_charges": null, "transition_levels": [{"charges": "+1/-1", "above_valence_band_eV": null, "below_conduction_band_eV": null}]}, "structure": {"origin_choice": 2, "cell": {"a": 5.727, "b": 15.221, "c": 5.746}, "sites": [["Bi", "8f", 0, 0.5788, 0.25], ["Se", "4a", 0, 0.25, 0.25], ["O", "8h", 0.25, 0, 0.0116], ["O", "16i", 0.1569, 0.1803, 0.4063]], "relaxed_in": "r²SCAN", "starting_structure": "a guess, made by putting other elements into another crystal's structure, and relaxing or resizing it with learned potentials"}, "ground_state": {"method": "r²SCAN", "program": "our DFT code", "energy_above_hull_meV_per_atom": 9, "magnetic_order": "none"}, "notes_on_the_results": {"notes": ["VASP then ran HSE06 on four of the defect's structures and on the perfect cell, with the atoms held. Those are the states that were stable in r²SCAN or might become so, and the hybrid hasn't tested any other charge. The valence-band top is the perfect cell's highest level, moved by r²SCAN's step from its k-point to the true top, and the gap of 3.5 eV is HSE06's by our DFT code. These values leave out spin–orbit coupling, which narrows the ground state's gap by 0.48 eV.", "The study in r²SCAN has these doubts. At a charge of +1, but for the move of the valence-band top to HSE06's, holes are bound hardly more deeply than in the perfect crystal, if at all, and may lie on the host. So that charge isn't counted. Whether a charge more positive than −1 is stable isn't known, since that turns on an energy that this method can't give. The hybrid ran only on its structures, so a level beside a charge of +1 isn't settled here either.", "As the Fermi level rises through the gap, the defect's charge seems to go from +1 to −1. (+1/−1) isn't settled, and came out 0.96 eV above the valence-band top and 2.57 eV below the conduction-band bottom. It takes more than one electron at once, but there the charge 0 lies 0.10 eV higher, so near that a negative U isn't shown.", "Counting from the valence-band top, the study from r²SCAN's energies, in the same gap, has (+1/−1) at 1.10 eV. Not all of that study's levels are settled.", "At a charge of −1, it has 8 O at 2.52 to 2.67 Å, where Bi had 8 O at 2.32 to 2.66 Å. At a charge of +1, it has 8 O at 2.24 to 2.53 Å, where Bi had 8 O at 2.32 to 2.66 Å.", "The remaining notes are on the crystal's structure and ground state.", "Without spin–orbit coupling, a wide gap in r²SCAN of an oxide of Bi is typically within about 10% of the measured edge of absorption."], "on_the_method": {"known_error": "Only two deep acceptors' levels were checked, which were 0.06 and 0.13 eV deeper than measured."}}, "run_times": {"this_property": ["Our DFT code, r²SCAN single point, 2 runs (18 atoms): 10 s (36 k-points) and 22 s (160 k-points) on 4 vCPUs (AMD EPYC).", "Our DFT code, HSE06 single point with band energies (18 atoms, 36 k-points, bands at 3 k-points): 70 s on 16 vCPUs (AMD EPYC).", "Our DFT code, r²SCAN single point with band energies (18 atoms, 72 k-points, bands at 4 k-points): 17 s on 4 vCPUs (AMD EPYC).", "Our DFT code, r²SCAN DFPT Γ-point phonons, permittivity and Born charges with their ground state (18 atoms, 75 k-points, further k-points of its own for the field's response): 56 s on 16 vCPUs (AMD EPYC).", "pydefect, finite-size charge corrections, 17 runs: 2 to 3 s each on 4 vCPUs (AMD EPYC), summing to 37 s.", "Its runs, timed or not, include those on the perfect crystal, and the semilocal search for the defect's structures."]}}